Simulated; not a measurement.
{"formula": "PrCuSn", "space_group": "P6_3/mmc", "property": "Seebeck coefficient against doping and temperature", "of": {"carriers": "holes"}, "method": {"name": "Boltzmann equation at a constant relaxation time, on r²SCAN's bands with spin–orbit coupling", "program": "VASP 6.6.1 and BoltzTraP2 26.3.1", "known_error": "In our tests on six undoped semimetals at 300 K, it had the wrong sign in four, and missed the measured coefficients by 9 to 177 μV/K. In later tests with our DFT code on ScAs and WSi₂, whose bands overlap by over 1 eV, it had the right signs, and missed their small coefficients by up to 7 μV/K. Our only test on a doped crystal whose bands overlap by over 0.1 eV in r²SCAN was Cu₃SbSe₄, which is really a semiconductor, and there it missed measured coefficients by up to 340 μV/K."}, "notes": ["The bands are VASP's, with its own PAW files, since our DFT code can't give spin–orbit coupling with the PAW files that we made to hold 4f in the core. So their gap without the coupling can differ from the ground state's.", "Each mass is that of one parabolic band with as many holes and the same conductivity or Seebeck coefficient. Those are of the holes alone, and count the undoped crystal's own among them.", "The values without an axis are for grains of all orientations side by side.", "While one sign of carrier conducts, the coefficient depends on how the relaxation time changes with energy, and not on its length. The second set of values has scattering in proportion to the density of states, which in doped crystals missed measurements by more, nearly always falling short, and sometimes had the wrong sign. Among undoped semimetals it had the measured sign in CoSi, NbP, NbAs, TaAs and ScAs, but on r²SCAN's bands not in Fe₂VAl.", "Doping only moves the Fermi level in the static crystal's bands, which is crude at 10²¹ per cm³. Phonon drag and polarons are left out, and whether the crystal can be so doped or so heated isn't calculated.", "The remaining notes are on the crystal's structure and ground state.", "Pr is calculated as trivalent, with its 4f electrons held in the core, so their moment and levels are left out. Its PAW file is pslibrary's, regenerated with an added f projector that was set by agreement with VASP.", "The ground state's values with spin–orbit coupling are our DFT code's without it, plus the changes that VASP finds in r²SCAN, since our DFT code can't add it with our PAW files that hold 4f electrons in the core."], "caution": "Some of these results are doubtful; see the notes after them.", "structure": {"cell": {"a": 4.532, "c": 8.159}, "sites": [["Pr", "2a", 0, 0, 0], ["Cu", "2c", "1/3", "2/3", 0.25], ["Sn", "2d", "1/3", "2/3", 0.75]], "relaxed_in": "r²SCAN", "starting_structure": "a calculated one from the Materials Project"}, "values": {"net_doping_per_cm3": [1e+18, 1e+19, 1e+20, 1e+21], "seebeck_coefficient_microvolt_per_K": {"300 K": [-6, -6, -6, -6], "600 K": [-14, -14, -14, -9], "900 K": [-21, -21, -20, -11]}, "seebeck_coefficient_with_scattering_by_density_of_states_microvolt_per_K": {"300 K": [21, 21, 19, 4], "600 K": [32, 32, 30, 10], "900 K": [34, 34, 32, 12]}, "seebeck_coefficient_by_axis_microvolt_per_K": {"a": {"300 K": [-8, -8, -9, -10], "600 K": [-17, -17, -17, -15], "900 K": [-22, -22, -22, -17]}, "c": {"300 K": [10, 10, 10, 10], "600 K": [2, 2, 4, 16], "900 K": [-16, -16, -13, 11]}}, "conductivity_over_relaxation_time_1e18_per_ohm_m_s": {"300 K": [130, 130, 130, 120], "600 K": [130, 130, 130, 120], "900 K": [130, 130, 130, 120]}, "conductivity_over_relaxation_time_by_axis_1e18_per_ohm_m_s": {"a": {"300 K": [170, 170, 170, 150], "600 K": [170, 170, 170, 150], "900 K": [170, 170, 170, 150]}, "c": {"300 K": [58, 58, 59, 68], "600 K": [61, 61, 62, 69], "900 K": [69, 69, 69, 72]}}, "undoped_seebeck_coefficient_microvolt_per_K": {"300 K": -6, "600 K": -14, "900 K": -21}, "undoped_seebeck_coefficient_with_scattering_by_density_of_states_microvolt_per_K": {"300 K": 21, "600 K": 32, "900 K": 34}, "undoped_seebeck_coefficient_by_axis_microvolt_per_K": {"a": {"300 K": -8, "600 K": -17, "900 K": -22}, "c": {"300 K": 10, "600 K": 2, "900 K": -16}}, "undoped_conductivity_over_relaxation_time_1e18_per_ohm_m_s": {"300 K": 130, "600 K": 130, "900 K": 130}, "undoped_conductivity_over_relaxation_time_by_axis_1e18_per_ohm_m_s": {"a": {"300 K": 170, "600 K": 170, "900 K": 170}, "c": {"300 K": 58, "600 K": 61, "900 K": 69}}, "undoped_carriers_of_each_sign_per_cm3": {"300 K": 7.9e+20, "600 K": 8.7e+20, "900 K": 1e+21}, "fermi_level_below_the_valence_band_top_eV": {"300 K": [0.9, 0.9, 0.91, 1.03], "600 K": [0.92, 0.92, 0.93, 1.03], "900 K": [0.94, 0.94, 0.95, 1.04]}, "conductivity_mass_in_electron_masses": {"300 K": [0.34, 0.34, 0.35, 0.4], "600 K": [0.36, 0.36, 0.36, 0.42], "900 K": [0.38, 0.38, 0.39, 0.45]}, "seebeck_mass_in_electron_masses": {"300 K": [0.55, 0.55, 0.56, 0.56], "600 K": [0.52, 0.52, 0.53, 0.55], "900 K": [0.51, 0.51, 0.51, 0.54]}, "overlap_of_these_bands_eV": 1.18}, "ground_state": {"method": "r²SCAN", "program": "our DFT code", "energy_above_hull_meV_per_atom": 0, "magnetic_order_without_4f_moments": "none"}, "notes_on_the_results": {"notes": ["The undoped crystal's own electrons and holes change the coefficient by 10 μV/K or more up to 10²¹ per cm³ at 300 K, up to 10²¹ at 600 K and up to 10²¹ at 900 K, and the second set's often at heavier doping and lower temperature too. Those values, of which some even have their sign reversed, hang on the overlap, and on giving electrons and holes the same relaxation time. r²SCAN can close a real gap. In our DFT code and without spin–orbit coupling, HSE06 gives these bands no gap.", "The bands have an overlap of 1.18 eV, against an overlap of 1.18 eV without spin–orbit coupling. A narrow gap or an overlap can change much with the method, and these results with it. The 4f electrons of Pr are held in the core. That leaves out their moments, which would scatter the carriers, and their levels, which may lie in the gap and trap them.", "Within 0.3 eV of their top, the valence bands have maxima at a point near k = (0, 0, 0.15) (2 valleys) and at a point near k = (0, 0, 0.13) (2 valleys, 0.22 eV lower). Here k is in the reciprocal axes of the conventional cell. Valleys with a barrier of under 15 meV between them count as one.", "BoltzTraP2 interpolated the bands from 678 k-points that symmetry leaves distinct, and misses further points in and around the overlap by about 5 meV.", "If the real crystal has a gap, even HSE06 may leave it too narrow or closed, since the structure was relaxed without one, which can move the bonds that set it.", "The undoped values hang on the overlap, and the coefficient above all on the assumption that electrons and holes have the same relaxation time. At 300, 600 and 900 K the two sets disagree even in its sign, so the bands alone don't settle it.", "No doping that was calculated gives the coefficient the carriers' own sign, so they have no power factor."]}, "run_times": {"this_property": ["VASP, r²SCAN single point, 2 runs (6 atoms): 40 s (48 k-points, light settings) and 2.5 min (405 k-points) on 4 vCPUs (AMD EPYC).", "VASP, r²SCAN single point with band energies (6 atoms, 405 k-points, bands at 90 k-points): 1.7 min on 16 vCPUs (AMD EPYC).", "VASP, r²SCAN+SOC single point with band energies, 4 runs (6 atoms, 405 k-points): from 14 min (bands at 30 k-points) to 43 min (bands at 182 k-points) on 16 vCPUs, summing to 2.1 h.", "BoltzTraP2, band interpolation and Boltzmann transport (6 atoms, 22 bands, 678 irreducible k-points): 46 s on 4 vCPUs (AMD EPYC).", "BoltzTraP2, band interpolation and search for valleys (6 atoms, 22 bands, 678 irreducible k-points): 33 s on 4 vCPUs (AMD EPYC).", "Together these used 35 vCPU-hours."]}}